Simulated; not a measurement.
{"formula": "IrGe", "space_group": "Pnma", "property": "barrier to an atom's migration", "of": {"atom": "Ge", "mechanism": "vacancy", "path": "the easiest"}, "method": {"name": "a search for hops in the learned potential PET-MAD, which gave no path to be calculated in r²SCAN", "program": "UPET 0.3.1 and ASE 3.30", "known_error": "For vacancies in eight pure metals in our tests, plain r²SCAN missed measured barriers by 0.12 eV on average."}, "notes": ["Within one search, any second potential only recalculates the energies, with no atom moved, and its figures aren't given here.", "The values leave out spin–orbit coupling."], "caution": "The crystal's structure or ground state is in some doubt; see the notes after the results.", "values": {"barrier_eV": null}, "structure": {"cell": {"a": 5.569, "b": 3.577, "c": 6.278}, "sites": [["Ir", "4c", 0.0013, 0.25, 0.2094], ["Ge", "4c", 0.1935, 0.25, 0.5785]], "relaxed_in": "r²SCAN", "starting_structure": "a measured one from the Crystallography Open Database"}, "ground_state": {"method": "r²SCAN", "program": "dft", "energy_above_hull_meV_per_atom": 0, "magnetic_order": "none"}, "notes_on_the_results": {"notes": ["No barrier is given, since in the learned potential PET-MAD an atom of Ir leaves its own site and fills the vacancy, which is then no longer one of Ge.", "The search ran in the learned potential PET-MAD, in a supercell of 64 atoms that repeats every 11.0 Å, with the crystal's lattice held. The vacancy and its saddles were then relaxed again in a cell of 256 atoms (16.8 Å), whose energies are given.", "The vacancy can rest in several forms. The lowest turned up only along one of the paths, and is on a single site (1 atom of Ir has moved 2.2 Å). Another, which is 0.38 eV higher, is on a single site.", "Energies are counted from the vacancy's lowest form. The lowest hops are one of 2.97 Å, with its saddle at 1.67 eV; one of 3.58 Å along b, at 1.90 eV; one of 3.67 Å, at 2.11 eV; one of 3.52 Å in the ac plane, at 2.33 eV. Of 7 candidate hops, 5 were followed to a saddle, and 1 of those proved to be several hops in a row.", "As the potential relaxes them, without DFT, the hops that it followed to a saddle cross the crystal along b at 1.67 eV, which fails a check and may be far off. That figure doesn't count as a value. Every barrier, place, length and energy here, but the perfect crystal's, comes from structures that the learned potential relaxed and DFT didn't.", "The remaining notes are on the crystal's structure and ground state.", "Learned potentials relaxed some other structures of this formula and put them higher, and DFT didn't calculate them, so one may still be lower."]}, "run_times": {"this_property": ["The learned potential PET-MAD, relaxations and nudged elastic bands for a vacancy's hops, then single points of the smaller cell in PET-OMat (63 atoms, at least 5 paths, minima and saddles relaxed again with 255 atoms): 6.5 min on 16 vCPUs (Intel Xeon)."]}}